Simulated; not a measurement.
{"series": "Al–Cl pairs in conductors", "what_changes": "the host", "about": "These values are gathered from the members' own records, and the series may have further members that aren't given here. A pair of members is compared in the methods that have both. The methods disagree on it if two put it in opposite orders, each by more than any stated margin, and it's otherwise too close to tell if one is within that margin. Signs are counted likewise. A percentage is null where the mean size is within the margin. Agreement between methods doesn't show that they're right.", "quantities": [{"quantity": "the greatest binding energy among the forms calculated, positive where the two attract, in eV", "methods_and_checks": ["Plane-wave PAW DFT in VASP 6.6.1, at 0 K and with no zero-point energy, in one periodic supercell of the ideal crystal. The learned potential PET-MAD proposed starts, and r²SCAN relaxed them. PBEsol and RPBE are single points on those structures, scaled to each one's own volume, and might themselves prefer others. All three share r²SCAN's corrections for a denser k-mesh and for elastic images. Against five measured pairs of substitutional metals in Cu and Ag, r²SCAN's mean error is 0.03 eV (29%), and it missed our mark on their differences, so close members may be out of order. It binds six measured pairs with interstitial guests in Nb and Ta 8 to 80% too weakly, which met our mark for two interstitials, and missed it for an interstitial with a substitutional guest. Compounds haven't been checked. In three tests in Al and Cu, a larger cell moved r²SCAN's values by 0.001 to 0.08 eV (2 to 60%)."], "members": [{"member": "Cu, with Al (in place of Cu) and Cl (in place of Cu)", "note": "r²SCAN's are 5.10 Å apart.", "r²SCAN": 0.009, "PBEsol": 0.013, "RPBE": 0.024}, {"member": "Mo, with Al (in place of Mo) and Cl (in place of Mo)", "note": "r²SCAN's are 4.15 Å apart. Its own record lists doubts.", "r²SCAN": 0.027, "PBEsol": 0.036, "RPBE": 0.015}, {"member": "Ru, with Al (in place of Ru) and Cl (off-centre in a vacancy of Ru)", "note": "r²SCAN's are 3.08 Å apart. Its own record lists doubts.", "r²SCAN": 0.226, "PBEsol": 0.273, "RPBE": 0.226}], "agreement": {"margin": 0.02, "all methods": {"on_each_member's_sign": {"agree": 1, "disagree": 0, "too_close_to_tell": 2}, "on_each_pair's_order": {"agree": 2, "disagree": 0, "too_close_to_tell": 1}}, "PBEsol against r²SCAN": {"on_each_member's_sign": {"agree": 2, "disagree": 0, "too_close_to_tell": 1}, "on_each_pair's_order": {"agree": 2, "disagree": 0, "too_close_to_tell": 1}, "mean_difference": 0.02, "mean_absolute_difference_as_percent_of_the_mean_size": 22.9, "mean_absolute_difference_in_changes_between_members_as_percent_of_their_mean_size": 19.8}, "RPBE against r²SCAN": {"on_each_member's_sign": {"agree": 1, "disagree": 0, "too_close_to_tell": 2}, "on_each_pair's_order": {"agree": 2, "disagree": 0, "too_close_to_tell": 1}, "mean_difference": 0.001, "mean_absolute_difference_as_percent_of_the_mean_size": 10.3, "mean_absolute_difference_in_changes_between_members_as_percent_of_their_mean_size": 12.4}}}, {"quantity": "the binding energy of the closest form calculated (r²SCAN's lowest of any within 0.15 Å of the least distance), positive where the two attract, in eV", "methods_and_checks": ["Plane-wave PAW DFT in VASP 6.6.1, at 0 K and with no zero-point energy, in one periodic supercell of the ideal crystal. The learned potential PET-MAD proposed starts, and r²SCAN relaxed them. PBEsol and RPBE are single points on those structures, scaled to each one's own volume, and might themselves prefer others. All three share r²SCAN's corrections for a denser k-mesh and for elastic images. Against five measured pairs of substitutional metals in Cu and Ag, r²SCAN's mean error is 0.03 eV (29%), and it missed our mark on their differences, so close members may be out of order. It binds six measured pairs with interstitial guests in Nb and Ta 8 to 80% too weakly, which met our mark for two interstitials, and missed it for an interstitial with a substitutional guest. Compounds haven't been checked. In three tests in Al and Cu, a larger cell moved r²SCAN's values by 0.001 to 0.08 eV (2 to 60%)."], "members": [{"member": "Cu, with Al (in place of Cu) and Cl (in place of Cu)", "note": "r²SCAN's are 2.94 Å apart.", "r²SCAN": -0.127, "PBEsol": -0.091, "RPBE": -0.078}, {"member": "Mo, with Al (in place of Mo) and Cl (in place of Mo)", "note": "r²SCAN's are 2.85 Å apart. Its own record lists doubts.", "r²SCAN": -0.045, "PBEsol": -0.015, "RPBE": -0.029}, {"member": "Ru, with Al (in place of Ru) and Cl (off-centre in a vacancy of Ru)", "note": "r²SCAN's are 2.88 Å apart. Its own record lists doubts.", "r²SCAN": 0.128, "PBEsol": 0.165, "RPBE": 0.141}], "agreement": {"margin": 0.02, "all methods": {"on_each_member's_sign": {"agree": 2, "disagree": 0, "too_close_to_tell": 1}, "on_each_pair's_order": {"agree": 3, "disagree": 0}}, "PBEsol against r²SCAN": {"on_each_member's_sign": {"agree": 2, "disagree": 0, "too_close_to_tell": 1}, "on_each_pair's_order": {"agree": 3, "disagree": 0}, "mean_difference": 0.0343, "mean_absolute_difference_as_percent_of_the_mean_size": 34.3, "mean_absolute_difference_in_changes_between_members_as_percent_of_their_mean_size": 2.7}, "RPBE against r²SCAN": {"on_each_member's_sign": {"agree": 3, "disagree": 0}, "on_each_pair's_order": {"agree": 3, "disagree": 0}, "mean_difference": 0.026, "mean_absolute_difference_as_percent_of_the_mean_size": 26.0, "mean_absolute_difference_in_changes_between_members_as_percent_of_their_mean_size": 14.1}}}]}